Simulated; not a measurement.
{"formula": "BiAlSCl4", "space_group": "I-4", "property": "refractive index and optical absorption", "method": {"name": "r²SCAN+rVV10 by independent particles, moved to HSE06's gap, without excitons, local fields, phonons or spin–orbit coupling", "program": "dft", "known_error": "In our tests on three crystals of molecules or rare-gas atoms the refractive index was 6 to 9% too high, partly because their relaxed cells are denser than the measured ones."}, "notes": ["If p, d or f levels of Bi form a band edge, spin–orbit coupling mixes them, which can brighten a weak or forbidden transition, though not one that parity forbids, and can shrink the spread between polarisations.", "The onsets rest on HSE06's gap, which is too narrow in such crystals, and leave out excitons, which lower a real edge and so take back much of that error, or reverse it. In our two tests, that gap lay 0.3 and 0.4 eV above the measured edge of absorption.", "Coordinates of k are in the reciprocal axes of the conventional cell.", "The remaining notes are on the crystal's structure and ground state.", "Without spin–orbit coupling, the gap in r²SCAN+rVV10 of a compound of Pb, Bi or Po can be far wider than the real one, as it is in PbTe and Bi₂Te₃.", "With spin–orbit coupling a gap in r²SCAN+rVV10 is usually too narrow, so it needn't be nearer the real one than the gap without."], "caution": "Some of these results are doubtful; see the notes after them.", "values": {"refractive_index_at_long_wavelengths": 2.05, "electronic_permittivity": 4.19, "refractive_index_at_589_nm": 2.13, "refractive_index_at_589_nm_by_polarisation": {"across c": 2.12, "along c": 2.14}, "birefringence_at_long_wavelengths": 0.014, "birefringence_at_589_nm": 0.016, "abbe_number": 17, "onset_of_direct_absorption_at_1_per_μm_eV": 3.85, "onset_above_band_gap_eV": 0.07, "onset_of_direct_absorption_at_10_per_μm_eV": 4.39, "direct_absorption_at_589_nm_per_μm": 0, "efficiency_of_an_ideal_solar_cell_0.5_μm_thick_by_direct_absorption_percent": 0.2}, "structure": {"cell": {"a": 11.78, "c": 11.016}, "sites": [["Bi", "8g", 0.0621, 0.1557, 0.1186], ["Al", "8g", 0.0712, 0.3036, 0.4649], ["S", "8g", 0.055, 0.141, 0.8741], ["Cl", "8g", 0.052, 0.1352, 0.3868], ["Cl", "8g", 0.0886, 0.6321, 0.5211], ["Cl", "8g", 0.106, 0.6537, 0.1809], ["Cl", "8g", 0.1807, 0.3027, 0.6213]], "relaxed_in": "r²SCAN+rVV10", "starting_structure": "a measured one from the Crystallography Open Database"}, "ground_state": {"method": "r²SCAN+rVV10", "program": "dft", "energy_above_hull_meV_per_atom": 6, "magnetic_order": "none"}, "notes_on_the_results": {"notes": ["Every transition is moved up by 0.54 eV, which makes the least direct gap 3.78 eV, as in HSE06. That is also its band gap.", "The transition across r²SCAN+rVV10's least direct gap, at the zone-boundary point k = (0.5, 0.5, 0), is forbidden or nearly so: its Kane energy 2|p|²/m is under 0.01 eV. The first transition at that point whose mean Kane energy is 1 eV or more lies 0.84 eV higher.", "Some polarisation reaches 1 per μm at 3.83 eV, and at 3.91 eV all of them do, a spread of 0.09 eV. By axis, it is first reached at 3.83 eV across c and 3.91 eV along c. In between, the strongest absorption falls back to 1.0 per μm, at 3.88 eV.", "Up to 11 eV, the mean ε₂, smoothed by 0.1 eV, has peaks of 9.4 at 5.5 eV and 9.2 at 6.0 eV.", "Spin–orbit coupling, which is left out, narrows the least direct gap by 1.12 eV, and may move the onsets by as much. The Abbe number would be lower, with the edge so near to blue light. A solar cell's efficiency could be far from this one."]}, "run_times": {"this_property": ["HSE06 single point with band energies (28 atoms, 2×2×2 k-mesh, bands at 2 k-points): 51 s on 16 vCPUs (Intel Xeon).", "r²SCAN+rVV10 single point with independent-particle optics (28 atoms, 3×3×3 k-mesh, 240 bands, k·p interpolation between the k-points): 60 s on 16 vCPUs (Intel Xeon).", "r²SCAN+rVV10 single point with independent-particle optics (28 atoms, 3×3×3 k-mesh, 1 k-point for the optics, 59 empty bands): 40 s on 16 vCPUs (Intel Xeon).", "Together these used 40 vCPU-minutes."]}}